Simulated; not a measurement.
{"formula": "MgCrSi2O6", "space_group": "C2/c", "property": "effective masses", "method": {"name": "r²SCAN+U without spin–orbit coupling or phonons, as the bare bands' conductivity masses, averaged over each edge's carriers at 300 K", "program": "The DFT code and BoltzTraP2 26.3.1"}, "notes": ["A carrier's mass is the harmonic mean over directions.", "The distance to the next band is the least at one k-point, among the states within 0.1 eV of the edge.", "The moments are held in their order, which a real crystal may have lost at 300 K. Another order, even of nearly the same energy, can halve or double a heavy mass.", "Values are capped at 50 mₑ. A heavier mass is only rough, and the interpolation's noise can make it far too light.", "These masses can depend strongly on the U, and with the same U two codes differed by a quarter in one of our tests. Real carriers in such a crystal may hop as small polarons, which are left out.", "Coordinates of k are in the reciprocal axes of the conventional cell.", "The remaining notes are on the crystal's structure and ground state.", "In our tests on oxides, the gap in r²SCAN with a U missed measured ones by 0.5 eV on average, and was about as often too wide as too narrow.", "r²SCAN+U can choose the wrong magnetic order, or give one to a crystal that really has none."], "caution": "Some of these results are doubtful; see the notes after them.", "values": {"electron_mass_mₑ": 5.2, "electron_masses_by_direction_mₑ": {"along b": 4.0, "at 9° from a": 4.1, "at 9° from the normal to the ab plane": 12}, "electron_density_of_states_mass_mₑ": 5.2, "effective_density_of_conduction_states_at_300_K_per_cm3": 3e+20, "conduction_bottom_at": "zone-boundary point k = (0, 0, 0.5)", "distance_to_the_next_conduction_band_of_its_spin_eV": 0.96, "hole_mass_mₑ": "over 50", "hole_masses_by_direction_mₑ": {"at 4° from c": 30, "along b": "over 50", "at 4° from the normal to the bc plane": "over 50"}, "hole_density_of_states_mass_mₑ": 24, "effective_density_of_valence_states_at_300_K_per_cm3": 3e+21, "valence_top_at": "zone-boundary point k = (0, 0, 0.5)", "distance_to_the_next_valence_band_of_its_spin_eV": 0.69}, "structure": {"cell": {"a": 9.803, "b": 8.918, "c": 5.321, "beta": 110.48}, "sites": [["Mg", "4e", 0, 0.0953, 0.25], ["Cr", "4e", 0, 0.7335, 0.25], ["Si", "8f", 0.2041, 0.4109, 0.2281], ["O", "8f", 0.1201, 0.0866, 0.6525], ["O", "8f", 0.125, 0.2513, 0.1462], ["O", "8f", 0.144, 0.5043, 0.9426]], "relaxed_in": "r²SCAN+U (U = 1 eV on Cr)", "starting_structure": "a calculated one from the Alexandria database"}, "ground_state": {"method": "r²SCAN+U", "program": "dft", "energy_above_hull_meV_per_atom": 43, "magnetic_order": "antiferromagnetic"}, "notes_on_the_results": {"notes": ["Holes, whose edge lies at the zone-boundary point k = (0, 0, 0.5): 30.4 mₑ at 4° from c, 230 along b and 240 at 4° from the normal to the bc plane, with a harmonic mean of 72. Their density-of-states mass, with all bands and valleys, is 24.1 mₑ. At the edge's own wavevector, the next band of its spin lies 0.82 eV lower. Among the states within 0.1 eV of the edge, that vertical distance falls to about 0.69 eV.", "HSE06 puts the conduction bottom at Γ, so the electrons' masses may differ from these.", "The gap of these bands, 2.05 eV, is well under HSE06's, 3.62, but HSE06 can overstate the gaps of such compounds, so either may be the nearer.", "The remaining notes are on the crystal's structure and ground state.", "Another structure of this formula, one from the Materials Project in space group Pbca, lies 5 meV per atom below the crystal.", "The lowest calculated mixture of competing phases rests on the fitted energy of Cr, with which that metal's compounds are usually off by 0.1 eV for each of its atoms, and seldom by over 0.3. Alloys and other metal-rich compounds of Cr are left out in r²SCAN+U, and one of them might lower the mixture."], "on_the_method": {"known_error": "We have no test on magnets or on bands as narrow as its electrons' and holes', whose masses depend strongly on the functional and the U, and whose real carriers often hop as small polarons."}}, "run_times": {"this_property": ["r²SCAN+U single point with band energies, 4 runs (20 atoms, 175 k-points, spin-polarised): from 32 s (bands at 84 k-points) to 69 s (bands at 320 k-points) on 16 vCPUs (AMD EPYC), summing to 3.4 min.", "BoltzTraP2, band interpolation and Boltzmann transport (20 atoms, 4 bands, 224 irreducible k-points): 4 s on 4 vCPUs (AMD EPYC).", "Together these used 54 vCPU-minutes."]}}